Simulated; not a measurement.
{"formula": "SnS", "space_group": "Amm2", "property": "Bader charges", "method": {"name": "r²SCAN+rVV10, with Bader's analysis of the density", "program": "our DFT code", "known_error": "In our tests on over 100 crystals, our DFT code's and VASP's mean charges of an element differed by 0.01 e in the median, and by about 0.3 e at most, in perchlorates, where our DFT code's match a calculation with all the electrons."}, "notes": ["A Bader charge is not an oxidation state: in a salt it's usually smaller, and in an alloy it also counts how the atoms share the space.", "Our own script averages the atoms' charges, and gives any maximum of the density on a bond between two like atoms of a non-metal or metalloid to those atoms.", "Electrons between the atoms, as in an electride, count as an atom's unless the density has a maximum there.", "The values leave out spin–orbit coupling."], "values": {"mean_charges_e": {"Sn": 0.98, "S": -0.98}, "mean_basin_volumes_Å3": {"Sn": 23.1, "S": 28.2}}, "structure": {"cell": {"a": 3.914, "b": 9.402, "c": 8.357}, "sites": [["Sn", "2a", 0, 0, 0], ["Sn", "4e", 0.5, 0.2137, 0.2483], ["S", "2b", 0.5, 0, 0.7865], ["S", "4d", 0, 0.2049, 0.4513]], "relaxed_in": "r²SCAN+rVV10", "starting_structure": "a calculated one from the Alexandria database"}, "ground_state": {"method": "r²SCAN+rVV10", "program": "our DFT code", "energy_above_hull_meV_per_atom": 96, "magnetic_order": "none"}, "notes_on_the_results": {"notes": ["The remaining notes are on the crystal's structure and ground state.", "The crystal lies 96 meV per atom above another structure of this formula, a measured one (COD 8104281) in space group Pnma."]}, "run_times": {"this_property": ["Our DFT code, r²SCAN+rVV10 single point with Bader charges (6 atoms, 576 k-points): 22 s on 4 vCPUs (Intel Xeon)."]}}